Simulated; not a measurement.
{"formula": "Mg2PdPt3Si4", "space_group": "P-4m2", "property": "orbital make-up of the electronic states", "method": {"name": "r²SCAN, with Löwdin's projections of the states", "program": "our DFT code", "known_error": "In our tests on 61 crystals, our DFT code and VASP agreed within 0.05 eV on a centre and 1 point on a share nine times in ten, but another choice of orbitals often changes a share by 10 to 60% of itself, and typically moves a centre by 0.1 eV, or by 0.3 for an early metal's d and 0.7 for a metal's p."}, "notes": ["Our DFT code projects the states on free atoms' orbitals, made orthogonal by Löwdin's method, and our own script averages over energy, so counts and shares are approximate.", "A shell's centre is the mean energy of the middle 80% of its filled states, over all its element's atoms, and its marks are the means around their 10% and 90% points. Its count includes its share of the bonds, so a formally empty shell has one too.", "Energies are from the Fermi level, and states are counted down to −12 eV, or −17 for Si 3p. A shell may have gaps between its marks, so its centre is a mean and needn't be a level. Weight in a distant band can pull a mark far out, and the centre too.", "Densities of states are of both spins, and are converged to about 5%, except beside narrow peaks and in dips. Those at the Fermi level are averaged over about 0.1 eV, so beside a steep edge they take in its tail.", "The rest of the states lies in shells that aren't named, such as most elements' outer s, or in no orbital, as between the atoms. Most metals' empty p shells aren't projected on, so their neighbours' counts and shares take in part of that weight.", "These states are calculated without spin–orbit coupling, which would split Pt 5d."], "structure": {"cell": {"a": 3.914, "c": 10.57}, "sites": [["Mg", "2g", 0, 0.5, 0.2424], ["Pd", "1a", 0, 0, 0], ["Pt", "1b", 0.5, 0.5, 0], ["Pt", "2g", 0, 0.5, 0.6374], ["Si", "1c", 0.5, 0.5, 0.5], ["Si", "1d", 0, 0, 0.5], ["Si", "2g", 0, 0.5, 0.8604]], "relaxed_in": "r²SCAN", "starting_structure": "a calculated one from the Alexandria database"}, "values": {"filled_shells": {"Pd 4d": {"electrons_per_atom": 9.3, "centre_eV": -4.52, "lower_mark_eV": -6.8, "upper_mark_eV": -2.6}, "Pt 5d": {"electrons_per_atom": 9.0, "centre_eV": -4.85, "lower_mark_eV": -7.0, "upper_mark_eV": -2.6}, "Si 3p": {"electrons_per_atom": 3.1, "centre_eV": -4.57, "lower_mark_eV": -8.2, "upper_mark_eV": -0.7}}, "states_at_the_fermi_level_per_eV_per_atom": 0.43, "mean_states_per_eV_per_atom_in_ranges_from_the_fermi_level": {"−1.5 to 0 eV": 0.33, "−0.3 to 0 eV": 0.43, "0 to 0.3 eV": 0.43, "0 to 1.5 eV": 0.34}, "shares_at_the_fermi_level_percent": {"Si 3p": 45, "Pt 5d": 20, "Pd 4d": 9, "the rest": 25}, "states_at_the_fermi_level_per_eV_per_atom_of_its_element": {"Pd 4d": 0.41, "Pt 5d": 0.29, "Si 3p": 0.49}}, "ground_state": {"method": "r²SCAN", "program": "our DFT code", "energy_above_hull_meV_per_atom": 100, "magnetic_order": "none"}, "notes_on_the_results": {"notes": ["Within 1.5 eV of the Fermi level the density of states, per eV and atom and averaged over about 0.1 eV, is highest (0.45) at −0.05 eV. It stays above half of that from −1.33 to +1.48 eV. Within 1.5 eV of the Fermi level it is lowest (0.21) at −1.40 eV."]}, "run_times": {"this_property": ["Our DFT code, r²SCAN single point with density of states (10 atoms, 324 k-points, 2,023-point k-mesh for the density of states): 23 s on 16 vCPUs (Intel Xeon)."]}}